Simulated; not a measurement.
{"formula": "Cs2PaI5Br", "space_group": "I4mm", "property": "magnetic ordering temperature, exchange couplings and magnons", "method": {"name": "r²SCAN+rVV10 fit to collinear orders' energies, with a classical Monte Carlo", "program": "The DFT code and UppASD 6.0.2", "known_error": "Our tests had too few crystals with such spins to give its error."}, "notes": ["The couplings are from the energies of collinear orders, with the relaxed crystal held. 10 runs were made, in cells of up to 36 atoms. The k-meshes have 6 to 18 points.", "The Curie–Weiss temperature is much rougher than an ordering temperature, and can have the wrong sign where couplings compete.", "With the same couplings, quantum spins S would have mean-field and Curie–Weiss temperatures (S + 1)/S times as large as these classical ones.", "The remaining notes are on the crystal's structure and ground state.", "Few compounds of Pa have been made, so a missing competing phase is likelier than usual.", "A partly filled 5f shell has several states in r²SCAN, and a calculation can end in one that is up to 0.1 eV per atom above the lowest, with another gap and another ranking of the magnetic orders.", "r²SCAN puts the filled 5f levels of protactinium too high and the empty ones too low, so the real gap may be much wider than r²SCAN's, as it was by 1.5 to 2 eV in our tests of three dioxides.", "With spin–orbit coupling a gap in r²SCAN+rVV10 is usually too narrow, so it needn't be nearer the real one than the gap without.", "r²SCAN+rVV10 can choose the wrong magnetic order, or give one to a crystal that really has none."], "caution": "Some of these results are doubtful; see the notes after them.", "structure": {"cell": {"a": 8.392, "c": 11.538}, "sites": [["Cs", "4b", 0, 0.5, 0], ["Pa", "2a", 0, 0, 0.2454], ["I", "2a", 0, 0, 0.5066], ["I", "8c", 0.2551, 0.2551, 0.2513], ["Br", "2a", 0, 0, 0.0049]], "relaxed_in": "r²SCAN+rVV10", "starting_structure": "a calculated one from the Alexandria database"}, "values": {"neel_temperature_K": null}, "ground_state": {"method": "r²SCAN+rVV10", "program": "dft", "energy_above_hull_meV_per_atom": 3, "magnetic_order": "antiferromagnetic"}, "notes_on_the_results": {"notes": ["Because of the f moments of Pa, none of the figures below is given as a value.", "They are fitted to E = −Σ J e·e over pairs of unit vectors, so a positive J favours parallel spins. There are 2 couplings, out to 8.4 Å, which take in those of longer bonds. The fit misses the energies by 0.00 meV per spin, where those energies span 0.54 meV per spin. The spins are Pa 1.0 μB, by the orders' net moments. Spin–orbit coupling is left out, and the functional describes the f moments of Pa badly, so what follows may be far from the truth.", "The chief couplings in meV, each with the first atom's number of such neighbours and how their spins lie: Pa–Pa −0.06 (8 at 8.28 Å, half opposed), −0.08 (4 at 8.39 Å, opposed).", "All of one atom's couplings add up to: Pa +0.30 meV. In such a sum each counts as positive where it favours this order. In the model, parallel spins lie 0.54 meV per spin above this order, with the structure held.", "In the model this order is stable against every small turn, so no spiral, canting or other order lies lower.", "In a classical Monte Carlo (UppASD) it orders at 0.45 K, against 1.2 K in mean field. In one direction its order has next to no stiffness, since its layers or chains are hardly coupled or since couplings cancel, and a lone layer or chain of such spins never quite orders. So the Monte Carlo's figure is only an estimate: the temperature at which the order spreads across the finite sample that was simulated, or across one of its layers. Whether and where the real crystal orders would depend on its anisotropy and on quantum fluctuations, which are left out. Couplings that oppose this order cancel 44% of those that favour it. The Monte Carlo's figure is sensitive to errors in that share. The Curie–Weiss temperature is −3.0 K for these classical spins.", "Magnons, by UppASD's linear spin-wave theory without anisotropy: their band is 1.1 meV wide, and long waves travel at 0.97 km/s in the fastest direction. The long waves' speed in the slowest direction couldn't be settled. But the long waves depend too much on distant couplings for that to be given as a value.", "The remaining notes are on the crystal's structure and ground state.", "The ground state's moments on protactinium are the spins alone, without the orbital moments that spin–orbit coupling brings. The real moments on protactinium, and their order, may be quite different, or they may vanish.", "The spins lie 8.3 Å or more apart and hardly couple, so they would be paramagnetic at all but the lowest temperatures."]}, "run_times": {"this_property": ["r²SCAN+rVV10 single point, 4 runs (18 atoms, spin-polarised): from 56 s (16 k-points) to 70 s (18 k-points) on 4 vCPUs (Intel Xeon), summing to 4.2 min.", "r²SCAN+rVV10 single point, 6 runs (spin-polarised): from 21 s (18 atoms, 15 k-points) to 49 s (36 atoms, 9 k-points) on 16 vCPUs (Intel Xeon), summing to 3.3 min.", "UppASD, classical Heisenberg Monte Carlo temperature scan with the model's ground state and spin waves (2 spins and 12 couplings per cell, supercells of some thousands of spins): 23 s on 16 vCPUs (AMD EPYC).", "Together these used 76 vCPU-minutes."]}}